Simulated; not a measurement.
{"formula": "TiTaMn2Ir2Al2", "space_group": "P-4m2", "property": "Mössbauer parameters", "of": {"nucleus": "193Ir"}, "method": {"name": "r²SCAN", "program": "dft", "known_error": "These runs use the DFT code's usual PAW data, as the ground state did."}, "notes": ["The hyperfine field rests on the calculated magnetic order, leaves out its orbital and dipolar parts, which can be as large, and isn't given as a value. It has hardly been tested at this nucleus, and may be several times off.", "Spin–orbit coupling is left out, which can move the gradients at and beside Ta and Ir. In our tests it moved some heavy elements' by next to nothing, and Bi's in Bi₂Se₃ by over half.", "The gradients are those of the magnetic state, whose order, uneven filling of the orbitals or slight distortion can give a site a gradient or an asymmetry that the structure's symmetry forbids.", "A range runs over a site's atoms, which the magnetic state makes differ.", "The remaining notes are on the crystal's structure and ground state.", "r²SCAN can give a metal moments that are too large, or that the real one lacks, and can choose the wrong order."], "caution": "The crystal's structure or ground state is in some doubt; see the notes after the results.", "structure": {"cell": {"a": 4.285, "c": 6.013}, "sites": [["Ti", "1a", 0, 0, 0], ["Ta", "1c", 0.5, 0.5, 0.5], ["Mn", "2g", 0, 0.5, 0.2481], ["Ir", "2g", 0, 0.5, 0.7537], ["Al", "1b", 0.5, 0.5, 0], ["Al", "1d", 0, 0, 0.5]], "relaxed_in": "r²SCAN", "starting_structure": "a calculated one from the Open Quantum Materials Database"}, "values": {"sites": {"Ir": {"isomer_shift_mm_per_s": {"from": 0.93, "to": 1.01}, "quadrupole_splitting_mm_per_s": 0.54, "Vzz_1e21_V_per_m2": {"from": 3.27, "to": 3.51}, "asymmetry": {"from": 0.21, "to": 0.63}, "contact_hyperfine_field_T": null}}}, "ground_state": {"method": "r²SCAN", "program": "dft", "energy_above_hull_meV_per_atom": 21, "magnetic_order": "ferromagnetic"}, "notes_on_the_results": {"notes": ["The parameters are for atoms at rest. Velocities are for the γ ray of 73 keV. The splitting has the sign of eQVzz, for the ground level's tabulated quadrupole moment Q of +751 mb (Stone, IAEA, INDC(NDS)-0833, 2021).", "At Ir the calculation gives a contact hyperfine field of −19.0 to −12.1 T, counted as positive along the crystal's net spin moment.", "By Löwdin's projections in the DFT code, Ir's d orbitals hold 8.01 electrons, and dxy + dx²−y² − (dxz + dyz)/2 − dz² is −0.03, with z along the axis of Vzz. These counts move charge from anions to cations, so they compare only between sites with like neighbours, and to about 0.03 electron. A positive imbalance makes Vzz more positive, but uneven p orbitals, which aren't counted, often outweigh it.", "The isomer shift is against Ir metal, from the density at the nucleus by a straight line that is fitted to the measured shifts of 7 sites. So few sites make the known error itself unsure, and five of them are complex ions, which we calculated in salts of our own choice.", "The remaining notes are on the crystal's structure and ground state.", "In its magnetic order, a distortion shifts atoms by up to 0.05 Å, which is averaged out in the structure that is given."]}, "run_times": {"this_property": ["r²SCAN single point with electric field gradients (32 atoms, 6×6×6 k-mesh, spin-polarised): 3.4 min on 16 vCPUs (Intel Xeon).", "r²SCAN single point with electric field gradients on a coarser k-mesh as a check (32 atoms, 5×5×5 k-mesh, spin-polarised): 8.3 min on 4 vCPUs (Intel Xeon).", "r²SCAN single point (32 atoms, 192 k-points, spin-polarised): 4.4 min on 16 vCPUs (AMD EPYC).", "Together these used 2.6 vCPU-hours."]}}